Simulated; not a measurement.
{"formula": "(NH4)2MoS4", "space_group": "Pnma", "property": "band gap", "method": {"name": "HSE06, without phonons or spin–orbit coupling, but for the values that name the coupling", "program": "dft", "known_error": ""}, "values": {"band_gap_eV": 2.29, "gap_type": "direct", "valence_top_at": "Γ", "conduction_bottom_at": "Γ", "least_direct_gap_eV": 2.29, "band_gap_with_spin_orbit_eV": 2.29}, "structure": {"cell": {"a": 9.54, "b": 6.984, "c": 12.017}, "sites": [["N", "4c", 0.0595, 0.25, 0.1563], ["N", "4c", 0.3283, 0.25, 0.8865], ["H", "4c", -0.0081, 0.25, 0.2222], ["H", "4c", 0.2235, 0.25, 0.8672], ["H", "4c", 0.3866, 0.25, 0.8143], ["H", "4c", 0.5034, 0.25, 0.417], ["H", "8d", 0.1227, 0.1308, 0.1593], ["H", "8d", 0.1485, 0.6301, 0.4326], ["Mo", "4c", 0.2411, 0.25, 0.5684], ["S", "4c", 0.2216, 0.25, 0.3885], ["S", "4c", 0.465, 0.25, 0.6166], ["S", "8d", 0.1383, 0.5036, 0.6359]], "relaxed_in": "r²SCAN+rVV10", "starting_structure": "a measured one from the Crystallography Open Database"}, "ground_state": {"method": "r²SCAN+rVV10", "program": "dft", "energy_above_hull_meV_per_atom": 22, "band_gap_eV": 1.71, "magnetic_order": "none"}, "notes_on_the_results": {"notes": ["Spin–orbit coupling doesn't change the gap in r²SCAN on this structure, and so is taken not to change HSE06's."]}, "run_times": {"this_property": ["HSE06 single point with band energies (60 atoms, 12 k-points, bands at 6 k-points): 60 s on 32 vCPUs (Intel Xeon).", "r²SCAN single point (60 atoms, 12 k-points): 17 s on 4 vCPUs (Intel Xeon).", "r²SCAN single point (60 atoms, 48 k-points): 19 s on 16 vCPUs (Intel Xeon).", "r²SCAN single point with band energies, 2 runs (60 atoms, 12 k-points): 10 s (bands at 4 k-points) and 21 s (bands at 44 k-points) on 16 vCPUs (Intel Xeon).", "r²SCAN+SOC single point with band energies (60 atoms, 12 k-points, with a search for the band edges over many further k-points): 37 s on 16 vCPUs (Intel Xeon).", "Together these used 56 vCPU-minutes.", "Of these, the runs added for a study of the band edges with spin–orbit coupling (methods run: r²SCAN, r²SCAN+SOC) used 24 vCPU-minutes.", "A calculation may also rest on runs that weren't added for it."]}}